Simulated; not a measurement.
{"formula": "Y4ZrP5", "space_group": "I4/mmm", "property": "Bader charges", "method": {"name": "r²SCAN, with Bader's analysis of the density", "program": "our DFT code", "known_error": "In our tests on over 100 crystals, our DFT code's and VASP's mean charges of an element differed by 0.01 e in the median, and by about 0.3 e at most, in perchlorates, where our DFT code's match a calculation with all the electrons."}, "notes": ["Sites are numbered by element in the order of the structure's list, and are given only where an element's atoms differ by 0.05 e or more.", "A Bader charge is not an oxidation state: in a salt it's usually smaller, and in an alloy it also counts how the atoms share the space.", "Our own script averages the atoms' charges, and gives any maximum of the density on a bond between two like atoms of a non-metal or metalloid to those atoms.", "Electrons between the atoms, as in an electride, count as an atom's unless the density has a maximum there."], "values": {"mean_charges_e": {"Y": 1.83, "Zr": 1.86, "P": -1.83}, "charges_of_unlike_sites_e": {"P1": -1.76, "P2": -1.83, "P3": -1.87}, "mean_basin_volumes_Å3": {"Y": 14.7, "Zr": 14.8, "P": 29.1}}, "structure": {"cell": {"a": 3.958, "c": 27.935}, "sites": [["Y", "4e", 0, 0, 0.199], ["Y", "4e", 0, 0, 0.4013], ["Zr", "2a", 0, 0, 0], ["P", "2b", 0, 0, 0.5], ["P", "4e", 0, 0, 0.0958], ["P", "4e", 0, 0, 0.3007]], "relaxed_in": "r²SCAN", "starting_structure": "a calculated one from the Alexandria database"}, "ground_state": {"method": "r²SCAN", "program": "our DFT code", "energy_above_hull_meV_per_atom": 26, "magnetic_order": "none"}, "run_times": {"this_property": ["Our DFT code, r²SCAN single point with Bader charges (10 atoms, 400 k-points): 18 s on 4 vCPUs (AMD EPYC)."]}}